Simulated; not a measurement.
{"formula": "PbSe", "space_group": "Fm-3m", "property": "point defect", "of": {"defect": "N on Se's site"}, "method": {"name": "r²SCAN+rVV10 supercell at one k-point, searched from several starting structures in PBEsol, corrected for its size, and set against HSE06's band edges, with the energies of the states that are stable or nearly so from a larger supercell of 128 atoms", "program": "VASP 6.6.1, with our DFT code for the band edges and the permittivity, and pydefect 0.10.1 for the correction", "known_error": "Twenty-four acceptors' levels were 0.26 eV from measured ones on average, and mostly too deep; formation energies were 0.5 eV off for Schottky and Frenkel pairs, nearly all in halides, and a like calculation of neutral oxygen vacancies was 0.8 eV off; those tests had no larger supercell, with which 21 acceptors' error fell from 0.22 to 0.16 eV."}, "notes": ["Charges from +3 to −1 were calculated, in a supercell of 54 atoms whose images lie 13.0 Å apart. There, at one mean-value k-point, away from Γ, VASP relaxed 19 defect structures with PBEsol, and then, with r²SCAN+rVV10, the best at each charge that the defect held. A relaxation stops, often at its first step in the second functional, once it is predicted to gain under 4 meV more in the first or 8 meV in the second, and that gain is counted. One that runs out of steps may have up to 50 meV left. The size correction (after Kumagai and Oba) uses a static permittivity of over 200.", "N₂ is taken as no richer than at 1000 K and 1 bar, and all else is at 0 K.", "Only the nearest neighbours are listed, so longer bonds may be left out.", "The remaining notes are on the crystal's structure and ground state.", "Without spin–orbit coupling, the gap in r²SCAN+rVV10 of a compound of Pb, Bi or Po can be far wider than the real one, as it is in PbTe and Bi₂Te₃.", "With spin–orbit coupling a gap in r²SCAN+rVV10 is usually too narrow, so it needn't be nearer the real one than the gap without."], "caution": "Some of these results are doubtful; see the notes after them.", "values": {"host_band_gap_eV": 0.72, "stable_charges": [0, -1], "transition_levels": [{"charges": "0/-1", "above_valence_band_eV": 0.0, "below_conduction_band_eV": 0.72, "kind": "shallow acceptor"}], "formation_energy_with_fermi_level_at_valence_band_top_eV": {"+1": 4.08, "0": 3.32, "-1": 3.32}, "formation_energy_with_fermi_level_in_mid_gap_eV": 2.96, "growth_for_these_energies": {"favours_the_defect": "most", "chemical_potentials_from_elements_at_0_K_eV": {"N": -1.03, "Se": -1.34}, "in_equilibrium_with": ["N₂ gas at 1000 K and 1 bar", "elemental Pb"]}}, "structure": {"cell": {"a": 6.14}, "sites": [["Pb", "4a", 0, 0, 0], ["Se", "4b", 0.5, 0.5, 0.5]], "relaxed_in": "r²SCAN+rVV10", "starting_structure": "a measured one from the Crystallography Open Database"}, "ground_state": {"method": "r²SCAN+rVV10", "program": "our DFT code", "energy_above_hull_meV_per_atom": 0, "magnetic_order": "none"}, "notes_on_the_results": {"notes": ["Aligned by the mean electrostatic potential, HSE06's valence-band top lies 0.11 eV below r²SCAN+rVV10's, and its conduction-band bottom 0.04 eV above r²SCAN+rVV10's, whose gap is 0.57 eV with the supercell's settings. Spin–orbit coupling is left out, and may narrow that gap by up to about 1 eV. Unless it is said below, a deep level stays put while those edges move, so its depth changes by that edge's shift.", "With r²SCAN+rVV10, VASP also relaxed the states that are stable or nearly so in a larger supercell, of 128 atoms whose images lie 17.4 Å apart, and corrected them likewise. That changed their energies by +0.12 eV at −1. The results include those changes, while the structures and any other state's energy are the first cell's. Counting from the valence-band top, the first cell alone gave (0/−1) shallow, under 0.01 eV from the valence-band top by a hydrogen-like model. A still larger cell might move the formation energy by up to as much again, either way.", "The level (0/−1) is shallow: no deeper state of its hole was found by a search that began in PBEsol, and a hydrogen-like model with a calculated band mass of 0.15 free-electron masses binds it by under 0.01 eV. No positive state was found to be stable in the gap (though the crossing (+1/−1) lies only 0.38 eV inside the valence band).", "At a charge of −1, it has 4 Pb at 2.35 to 2.61 Å, where Se had 6 Pb at 3.07 Å, and lies 0.4 Å off the site, and one Pb atom has moved 0.8 Å towards the defect's site.", "At a charge of +1 it or the atoms near it can rearrange, but the best such structure that was found misses being stable by 0.76 eV where it comes nearest: it has 1 Se at 1.88 Å and 2 Pb at 2.35 to 2.46 Å, where Se had 6 Pb at 3.07 Å, and lies 3.3 Å off the site.", "With the Fermi level at the valence-band top, the formation energy is 4.55 eV at a charge of +3 and 4.27 eV at +2. By these runs those charges are never stable, and in a larger cell the defect may not keep them.", "The remaining notes are on the crystal's structure and ground state.", "An estimate puts this formula's other structure higher. It rests on a stored DFT result in our DFT code's r²SCAN+rVV10."]}, "run_times": {"this_property": ["Our DFT code, r²SCAN single point, 2 runs (2 atoms): 3 s (6×6×6 k-mesh) and 5 s (9×9×9 k-mesh) on 4 vCPUs.", "Our DFT code, r²SCAN single point with band energies, 3 runs (2 atoms, 7×7×7 k-mesh): from 3 s (bands at 3 k-points) to 5 s (bands at 4 k-points) on 4 vCPUs, summing to 13 s.", "Our DFT code, HSE06 single point (2 atoms, 6×6×6 k-mesh): 5 s on 16 vCPUs (AMD EPYC).", "Our DFT code, r²SCAN DFPT Γ-point phonons, permittivity and Born charges with their ground state (2 atoms, 9×9×9 k-mesh, 9×9×9 k-mesh for the density and further k-points of its own for the field's response): 30 s on 4 vCPUs (Intel Xeon).", "Our DFT code, r²SCAN DFPT Γ-point phonons with their ground state (2 atoms, 14×14×14 k-mesh): 6 s on 16 vCPUs (AMD EPYC).", "pydefect, finite-size charge corrections, 21 runs: 2 to 3 s each on 4 vCPUs, summing to 44 s.", "Its runs, timed or not, include those on the perfect crystal, and any on an element, but not those behind its hull of competing phases."]}}